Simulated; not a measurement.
{"formula": "Sr2Cu3Al6", "space_group": "P-62m", "property": "orbital make-up of the electronic states", "method": {"name": "r²SCAN, with Löwdin's projections of the states", "program": "our DFT code", "known_error": "In our tests on 61 crystals, our DFT code and VASP agreed within 0.05 eV on a centre and 1 point on a share nine times in ten, but another choice of orbitals often changes a share by 10 to 60% of itself, and typically moves a centre by 0.1 eV, or by 0.3 for an early metal's d and 0.7 for a metal's p."}, "notes": ["Our DFT code projects the states on free atoms' orbitals, made orthogonal by Löwdin's method, and our own script averages over energy, so counts and shares are approximate.", "A shell's centre is the mean energy of the middle 80% of its filled states, over all its element's atoms, and its marks are the means around their 10% and 90% points. Its count includes its share of the bonds, so a formally empty shell has one too.", "Energies are from the Fermi level, and states are counted down to −12 eV, or −17 for Al 3p. A shell may have gaps between its marks, so its centre is a mean and needn't be a level. Weight in a distant band can pull a mark far out, and the centre too.", "Densities of states are of both spins, and are converged to about 5%, except beside narrow peaks and in dips. Those at the Fermi level are averaged over about 0.1 eV, so beside a steep edge they take in its tail.", "The rest of the states lies in shells that aren't named, such as most elements' outer s, or in no orbital, as between the atoms. Most metals' empty p shells aren't projected on, so their neighbours' counts and shares take in part of that weight.", "The empty d shell of Sr is projected on for the shares, and not for the counts.", "The d shell of Sr is wide enough to take in part of the neighbours' states, so its weight at the Fermi level can be too high."], "structure": {"cell": {"a": 7.825, "c": 4.122}, "sites": [["Sr", "2c", "1/3", "2/3", 0], ["Cu", "3g", 0.3623, 0, 0.5], ["Al", "3f", 0.1952, 0, 0], ["Al", "3g", 0.7048, 0, 0.5]], "relaxed_in": "r²SCAN", "starting_structure": "a calculated one from the Alexandria database"}, "values": {"filled_shells": {"Cu 3d": {"electrons_per_atom": 9.7, "centre_eV": -3.35, "lower_mark_eV": -3.9, "upper_mark_eV": -2.6}, "Al 3p": {"electrons_per_atom": 2.4, "centre_eV": -2.76, "lower_mark_eV": -6.6, "upper_mark_eV": -0.4}}, "states_at_the_fermi_level_per_eV_per_atom": 0.34, "mean_states_per_eV_per_atom_in_ranges_from_the_fermi_level": {"−1.5 to 0 eV": 0.48, "−0.3 to 0 eV": 0.39, "0 to 0.3 eV": 0.38, "0 to 1.5 eV": 0.31}, "shares_at_the_fermi_level_percent": {"Al 3p": 58, "Sr 4d": 19, "Cu 3d": 6, "the rest": 18}, "states_at_the_fermi_level_per_eV_per_atom_of_its_element": {"Sr 4d": 0.35, "Cu 3d": 0.071, "Al 3p": 0.36}}, "ground_state": {"method": "r²SCAN", "program": "our DFT code", "energy_above_hull_meV_per_atom": 94, "magnetic_order": "none"}, "notes_on_the_results": {"notes": ["Within 1.5 eV of the Fermi level the density of states, per eV and atom and averaged over about 0.1 eV, is highest (0.56) at −1.20 eV. Within 1.5 eV of the Fermi level it is lowest (0.19) at +1.25 eV."]}, "run_times": {"this_property": ["Our DFT code, r²SCAN single point with density of states, 2 runs (11 atoms, 324 k-points, 1,600-point k-mesh for the density of states): 32 to 43 s each on 16 vCPUs (Intel Xeon).", "Of these, the runs added for the analysis of the shells (methods run: r²SCAN) used 8.5 vCPU-minutes.", "Of these, the runs added for the analysis of the Fermi level (methods run: r²SCAN) used 11 vCPU-minutes.", "A calculation may also rest on runs that weren't added for it."]}}